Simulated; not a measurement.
{"formula": "Na5TiCl8", "space_group": "Cmmm", "property": "band gap", "method": {"name": "HSE06, without phonons or spin–orbit coupling", "program": "dft", "known_error": "In our tests on 44 magnetic insulators of 3d metals, HSE06 missed the measured gap, mostly an edge of absorption, by 0.7 eV on average, and was usually too wide."}, "notes": ["Excitations within a partly filled d shell can absorb light far below this gap.", "Coordinates of k are in the reciprocal axes of the conventional cell.", "The remaining notes are on the crystal's structure and ground state.", "r²SCAN+U+rVV10 can choose the wrong magnetic order, or give one to a crystal that really has none.", "A U can give moments to a compound with one d electron that really has none, as it does the metal SrVO₃, and VO₂, whose ions really pair."], "caution": "The crystal's structure or ground state is in some doubt; see the notes after the results.", "values": {"band_gap_eV": 2.85, "gap_type": "direct", "valence_top_at": "Γ", "conduction_bottom_at": "Γ", "least_direct_gap_eV": 2.85, "sizes_of_the_largest_moments_within_atomic_spheres_μB": {"Ti": 0.83}}, "structure": {"cell": {"a": 7.755, "b": 11.046, "c": 7.837}, "sites": [["Na", "2a", 0, 0, 0], ["Na", "8m", 0.25, 0.25, 0.2423], ["Ti", "2d", 0, 0, 0.5], ["Cl", "4i", 0, 0.2459, 0], ["Cl", "4j", 0, 0.2251, 0.5], ["Cl", "8o", 0.2242, 0, 0.2824]], "relaxed_in": "r²SCAN+U+rVV10 (U = 1.4 eV on Ti)", "starting_structure": "a calculated one, made by putting other elements into a structure from the Materials Project or the Crystallography Open Database and relaxing it with the learned potential PET-OMat"}, "ground_state": {"method": "r²SCAN+U+rVV10", "program": "dft", "energy_above_hull_meV_per_atom": 5, "band_gap_eV": 1.85, "magnetic_order": "ferromagnetic", "kind_of_order_is_decided_in_this_method": false}, "notes_on_the_results": {"notes": ["Both edges belong to the majority spin.", "The valence bands are as high at the zone-boundary point k = (0, 0, 0.5), to within 0.01 eV.", "The remaining notes are on the crystal's structure and ground state.", "The magnetic order is undecided, since the lowest states are too close to rank with confidence.", "The gap depends on the order: in r²SCAN+U+rVV10 and on the same k-points, another state, with opposed spins and no net moment, has a gap that is 0.13 eV wider."]}, "run_times": {"this_property": ["HSE06 single point with band energies (14 atoms, 3×3×3 k-mesh, bands at 5 k-points, spin-polarised): 16 s on 16 vCPUs (AMD EPYC)."]}}